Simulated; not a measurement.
{"formula": "RuIn3", "space_group": "P4_2/mnm", "property": "each d shell's own U and V, and the gap and moments with them", "method": {"name": "linear response for U and V in r²SCAN, starting from the crystal as relaxed in r²SCAN", "program": "dft", "settings": {"element": "Ru"}, "run_in": "r²SCAN+U", "as_run": ["The DFT code calculated U by linear response in r²SCAN, without spin and with no atom moved, and repeated that until U was self-consistent."], "by_quantity": ["band gap: r²SCAN with its own U and V; with U alone"], "in_general": "U, the repulsion within a d shell, and V, that with the ligands' p shells, come from their occupations' response to shifted levels, self-consistently in r²SCAN, on the ground state's structure and magnetic order. A U belongs to its functional and orbitals, here the 2+ ions'. Gaps missed measured ones by 0.4 eV on average in chlorides, bromides and chalcogenides, and 1 in oxides. MnF₂'s is over 3 eV too narrow. The DFT code calculates the states, their responses and each U and V. Our own scripts take means, gaps and orbitals' shares from its outputs, and the middle of any V that it gives only as a range.", "caveats": ["A U is meant for localised electrons, and where the d bands are wide, as in most alloys, it may make a gap or a moment worse. Our tests against measured gaps had only oxides, chalcogenides and halides.", "U and V are calculated, but the orbitals on which they act were chosen here partly for giving gaps nearer to some measured ones, perhaps including this crystal's."]}, "notes": ["A U is meant for localised electrons, and where the d bands are wide, as in most alloys, it may make a gap or a moment worse. Our tests against measured gaps had only oxides, chalcogenides and halides."], "values": {"mean_U_by_linear_response_in_r²SCAN_in_eV": 4.93, "mean_V_to_the_ligands_by_linear_response_in_r²SCAN_in_eV": null, "band_gap_by_r²SCAN+U+V_in_eV": "0.22 (with U alone)", "band_gap_by_r²SCAN+U_with_its_own_U_and_no_V_in_eV": 0.22, "largest_moment_of_an_atom_by_r²SCAN+U+V_in_μB": "0 (with U alone)"}, "structure": {"cell": {"a": 7.023, "c": 7.298}, "sites": [["Ru", "4f", 0.1561, 0.1561, 0], ["In", "4c", 0, 0.5, 0], ["In", "8j", 0.3449, 0.3449, 0.2636]], "relaxed_in": "r²SCAN", "starting_structure": "a calculated one from the Materials Project"}, "notes_on_the_results": {"notes": ["The DFT code calculated U by linear response in r²SCAN, without spin and with no atom moved, and repeated that until U was self-consistent.", "U: Ru 4.93 eV. The term between neighbours, V, is calculated here only for bonds to C, N, P, As, Sb, O, S, Se, Te, F, Cl, Br or I, and these atoms have none.", "Raising the d levels of one Ru atom drives electrons out of its shell at 0.862 per eV with the potential held, and at 0.164 once the other electrons have responded. U is roughly the difference of those two rates' reciprocals.", "Occupations of the natural d orbitals, out of 1: Ru, 7.29 electrons, 0.80, 0.77, 0.73, 0.72, 0.62 of each spin.", "Band gap: U gives 0.22 eV, and plain r²SCAN gives 0.39 eV.", "Within 0.3 eV of the k-mesh's band edges, the valence band is 15% Ru d and 85% other orbitals, and the conduction band 46% Ru d and 54% other orbitals. Here d is counted on the 2+ ions' orbitals, and the other orbitals are all the rest, such as s bands and the other cations' empty shells."]}, "run_times": {"this_calculation": ["r²SCAN+U self-consistent Hubbard parameters by DFPT with ground states and bands (16 atoms, 2×2×2 k-mesh, 2-point q-mesh): 2.9 min on 16 vCPUs (Intel Xeon)."]}}